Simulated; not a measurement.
{"material": "amorphous Ti₆₇Zr₂₀Ta₁₃ oxide", "nominal_atomic_percent": {"O": 67.37, "Ta": 4.24, "Ti": 21.86, "Zr": 6.53}, "how_its_cells_were_made": "The learned potential PET-MAD-S 1.6 cooled 6 melts of about 100 atoms (starting temperature 3000 to 3400 K) at 67 to 74 K/ps, with its pressure corrected to DFT's, to 45% of their starting temperature, and then to 300 K in a few ps. VASP, in r²SCAN+rVV10 without spin, then relaxed each glass's atoms and volume at 0 K. Springs kept the hot anions from pairing. So fast a quench leaves more disorder than a real glass has, and the composition may really crystallise or unmix.", "cell": "Number 2 of 6. One cell's values scatter about the glass's.", "atoms_in_the_cell": {"O": 66, "Ta": 4, "Ti": 22, "Zr": 6}, "structure": {"method": "A learned potential's quench, last relaxed in r²SCAN+rVV10 by our DFT code.", "cubic_cell_side_angstrom": 10.449, "positions_angstrom": {"O": [[4.72, 9.87, 8.47], [2.65, 9.48, 1.45], [8.69, 6.72, 4.08], [3.47, 9.92, 4.01], [7.55, 0.39, 7.96], [2.77, 0.42, 6.56], [1.94, 3.61, 6.8], [2.43, 7.89, 8.45], [4.0, 8.25, 6.14], [9.12, 9.22, 5.65], [10.39, 5.24, 7.03], [3.89, 4.14, 3.15], [4.87, 5.07, 0.1], [7.07, 8.5, 9.91], [8.23, 1.49, 5.82], [10.05, 2.48, 2.54], [6.28, 6.88, 1.69], [4.13, 7.67, 0.22], [6.69, 2.31, 9.4], [5.09, 1.23, 3.26], [1.28, 4.5, 4.03], [6.03, 6.88, 4.66], [1.52, 2.08, 8.64], [5.48, 3.14, 1.43], [7.04, 3.34, 7.03], [7.39, 0.49, 0.93], [1.04, 7.6, 0.39], [8.84, 0.29, 3.33], [6.95, 9.21, 3.94], [4.91, 2.92, 5.21], [8.12, 3.55, 0.91], [9.39, 1.71, 9.42], [4.52, 0.78, 0.22], [9.28, 6.55, 10.02], [1.31, 8.55, 6.32], [0.31, 0.35, 7.41], [0.33, 0.83, 0.84], [3.0, 2.92, 0.16], [1.45, 5.5, 8.91], [10.1, 5.44, 1.9], [8.96, 8.5, 1.72], [0.85, 9.66, 3.53], [9.84, 9.39, 9.25], [7.32, 2.16, 3.34], [2.27, 10.27, 9.36], [0.63, 7.22, 3.81], [2.26, 6.25, 5.82], [8.98, 4.16, 4.53], [2.31, 5.39, 1.23], [3.78, 7.35, 3.31], [5.16, 6.93, 8.43], [10.07, 2.67, 6.96], [6.55, 4.63, 3.62], [5.43, 9.53, 2.03], [4.29, 2.46, 8.13], [6.74, 8.41, 6.89], [2.63, 2.24, 4.92], [6.99, 5.41, 9.5], [9.9, 7.41, 7.67], [4.63, 5.13, 6.46], [0.28, 1.5, 4.72], [7.27, 5.9, 6.61], [0.37, 3.81, 10.39], [2.45, 1.45, 2.44], [5.4, 0.45, 5.96], [9.0, 3.97, 8.64]], "Ta": [[0.52, 3.84, 8.37], [5.47, 7.06, 6.62], [1.32, 1.78, 6.32], [5.57, 7.86, 3.03]], "Ti": [[5.27, 3.45, 6.92], [10.18, 9.11, 7.08], [8.96, 2.23, 4.25], [0.38, 0.49, 9.44], [8.85, 8.25, 10.42], [0.8, 0.93, 2.73], [9.63, 2.62, 0.72], [7.58, 5.52, 4.78], [5.6, 3.17, 3.27], [0.75, 5.77, 0.46], [4.04, 0.96, 4.92], [3.31, 1.64, 9.41], [3.85, 0.23, 1.95], [7.02, 0.36, 2.67], [1.26, 6.64, 7.3], [10.3, 5.48, 3.65], [8.31, 2.18, 7.72], [2.53, 8.46, 10.36], [3.69, 4.21, 1.23], [6.59, 3.78, 10.44], [3.29, 9.34, 7.58], [5.64, 6.77, 10.22]], "Zr": [[7.19, 10.1, 5.97], [8.57, 5.84, 8.17], [2.96, 4.36, 5.04], [2.32, 8.22, 4.43], [6.35, 0.13, 9.65], [9.46, 8.68, 3.62]]}}, "density": {"method": "The volume that VASP's r²SCAN+rVV10 gave after the learned potential's quench.", "known_error": "It was 4% from the measured density (root mean square) in 45 oxide glasses and dense films.", "g_per_cm3": 4.92}, "thermal_conductivity": {"method": "Calculated by the harmonic theory of Allen and Feldman, in r²SCAN+rVV10 without spin, by our plane-wave PAW DFT code. That relaxed the cell's atoms again at its volume, to 0.003 eV/Å, and found its force constants by perturbation theory, at 500 eV and Γ. They were interpolated to 4×4×4 wavevectors, with the long-ranged forces of the Born charges. A mode's diffusivity sums its couplings to the others by the heat flux, and we gave that sum's delta function a Gaussian's standard deviation of 1.2 meV, which is four spacings of the lower half of the modes. The modes have Bose–Einstein statistics, and the structure is frozen at every temperature. Anharmonicity, the long free paths of sound waves, any electrons' heat and a film's interfaces are left out.", "known_error": "It usually reads low, and it failed its check on films. For about 55 bulk oxide glasses at room temperature, it gave a median 0.8 of the measured value, and 0.65 to 1.1 for eight in ten. About a quarter of those were measured as diffusivities, which we multiplied by our own heat capacities. For 19 oxide and nitride films the median was 0.8 too, but that range was 0.5 to 1.6, and it predicted the changes between one laboratory's films no better than assuming none. In–Zn and In–Ga–Zn oxides read 0.45 to 0.75, and no oxide of Hf or Zr could be checked. Other temperatures are nearly unchecked, and the cold values can be much lower still, as Si₃N₄'s was at 100 K.", "at_300_k_w_per_m_k": 1.09, "along_x_y_and_z_at_300_k_w_per_m_k": [1.09, 1.11, 1.07], "by_temperature_w_per_m_k": {"100 K": 0.491, "150 K": 0.717, "200 K": 0.882, "250 K": 1.0, "300 K": 1.09, "400 K": 1.2, "500 K": 1.27, "600 K": 1.31}}, "dielectric_response": {"method": "Perturbation theory in r²SCAN+rVV10 by our DFT code, on a shifted 2×2×2 mesh, with the ions' part from the harmonic modes at Γ. One soft mode can dominate that part in a cell.", "known_error": "These weren't themselves checked against measurements. In 356 oxide cells both constants were a median 2% above those of a method in VASP, whose static constant erred by about 25% against measured oxides. That one was 1.6 to 1.8 times too high for five of nine films with much La or Zr, and only 0.4 to 0.6 of the four highest measured constants, those of Nb₂O₅, SrTa₂O₆, LaLuO₃ and a bismuth borate.", "electronic_dielectric_constant": 5.32, "static_dielectric_constant": 26.3, "mean_born_charges_e": {"O": -2.65, "Ta": 6.2, "Ti": 5.22, "Zr": 5.84}}, "run_times": ["r²SCAN+rVV10 relaxation, perturbation theory with a field and Allen–Feldman sums in our DFT code (98 atoms): 524 s on 16 vCPUs (AMD EPYC)."]}